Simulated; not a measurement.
{"formula": "YCu4Al8", "space_group": "I4/mmm", "property": "plasma frequency and Fermi velocity", "method": {"name": "r²SCAN", "program": "The DFT code and BoltzTraP2 26.3.1", "known_error": "In our tests on 28 metals, its plasma frequencies missed the measured ones by 13% in the median and were mostly too high, most of all in the magnets Fe and FeSn, at 1.7 and 2.6 times the measured."}, "notes": ["BoltzTraP2 interpolated the bands from 1765 irreducible k-points. The sums over the Fermi surface are at 300 K, without spin–orbit coupling. The plasma frequency is Drude's, unscreened. All electrons are taken to have one mean free path λ, which isn't calculated. Correlations that make electrons heavier are left out."], "values": {"plasma_frequency_eV": 4.42, "rms_fermi_velocity_1e5_m_per_s": 6.73, "resistivity_times_mean_free_path_1e-16_ohm_m2": 17.7, "lowest_plasma_frequency_eV": 4.39, "highest_plasma_frequency_eV": 4.48, "resistivity_times_mean_free_path_along_best_axis_1e-16_ohm_m2": 17.0, "resistivity_times_mean_free_path_along_worst_axis_1e-16_ohm_m2": 18.1}, "structure": {"cell": {"a": 8.735, "c": 5.098}, "sites": [["Y", "2a", 0, 0, 0], ["Cu", "8f", 0.25, 0.25, 0.25], ["Al", "8i", 0.3481, 0, 0], ["Al", "8j", 0.2802, 0.5, 0]], "relaxed_in": "r²SCAN", "starting_structure": "a calculated one from the Materials Project"}, "ground_state": {"method": "r²SCAN", "program": "dft", "energy_above_hull_meV_per_atom": 0, "magnetic_order": "none"}, "notes_on_the_results": {"notes": ["The plasma frequency is 4.39 eV in the ab plane and 4.48 along c, with a root mean square of 4.42.", "The resistivity times λ is 18.1 × 10⁻¹⁶ Ω m² in the ab plane and 17.0 along c, with a harmonic mean of 17.7."]}, "run_times": {"this_property": ["r²SCAN single point with band energies (13 atoms, 256 k-points, bands at 51 k-points): 11 s on 4 vCPUs (AMD EPYC).", "r²SCAN single point with band energies, 9 runs (13 atoms, 256 k-points): from 7 s (bands at 120 k-points) to 43 s (bands at 320 k-points) on 16 vCPUs, summing to 3.3 min.", "BoltzTraP2, band interpolation and Boltzmann transport, 5 runs (13 atoms): from 5 s (7 bands, 51 irreducible k-points) to 30 s (7 bands, 1,765 irreducible k-points) on 4 vCPUs (AMD EPYC), summing to 66 s.", "Together these used 58 vCPU-minutes."]}}